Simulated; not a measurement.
{"formula": "CaPt2InSi", "space_group": "P4/nmm", "property": "relaxed structure and formation energy", "method": {"name": "r²SCAN", "program": "our DFT code", "known_error": "On alloys and other crystals with few anions or none in our tests, it missed measured formation enthalpies by 0.05 eV per atom and volumes by 1.5% on average. Its competing phases and elements may have used any of our builds. Put on one zero, their energies agreed within 0.13 meV per atom in nine of ten, but about one magnetic run in fifty ended in another state."}, "notes": ["A learned potential took the relaxation's first steps, and DFT finished it. No distortion of lower symmetry was looked for, except any that an order of spins or orbitals brings, so the crystal may be unstable against one.", "The values with spin–orbit coupling rest on a further run, with no atom moved. All the others leave it out. In our tests on six compounds, our DFT code and VASP differed by 0.01 eV per atom on average in the coupling's effect on the formation energy.", "The hull is built from a list of measured and predicted phases of these elements, in the same method. Most of those were relaxed by a learned potential and then loosely by DFT, which in a few left the potential's cell as it was.", "In our tests the cohesive energies of 22 transition metals missed by 0.4 eV per atom on average, and a compound carries its elements' errors in proportion.", "The states at the Fermi level are averaged over about 0.1 eV.", "A label such as Pt1 counts that element's sites, in the structure's order.", "The formation energy is relative to fcc Ca, fcc Pt, tetragonal In and diamond Si.", "Our list of phases has no other structure of this formula, so none was compared."], "values": {"formation_energy_eV_per_atom": -0.957, "energy_above_hull_meV_per_atom": 0, "cohesive_energy_eV_per_atom": 5.06, "band_gap_eV": 0.0, "states_at_fermi_level_per_eV_per_atom": 0.5, "unenhanced_sommerfeld_coefficient_mJ_per_K2_per_mol_of_atoms": 1.18, "density_g_per_cm3": 9.77, "volume_Å3_per_atom": 19.49, "magnetic_order": "none", "formation_energy_with_spin_orbit_eV_per_atom": -0.934, "band_gap_with_spin_orbit_eV": 0.0, "states_at_fermi_level_with_spin_orbit_per_eV_per_atom": 0.5, "dimensions_of_bonding": 3, "is_polar": false, "nearest_neighbours_Å": {"Pt–Si": 2.32, "Pt–In": 2.79, "Ca–Pt": 3.2}, "neighbours": {"Ca": "8 Pt (4 at 3.20 and 4 at 3.29 Å), 4 Si at 3.29 Å and 4 In at 3.54 Å [1 more Si at 3.71 Å]", "Pt1": "4 Si at 2.46 Å, 4 Pt at 3.03 Å and 4 Ca at 3.29 Å", "Pt2": "1 Si at 2.32 Å, 4 In at 2.79 Å and 4 Ca at 3.20 Å", "In": "4 Pt at 2.79 Å, 4 In at 3.03 Å and 4 Ca at 3.54 Å [distorted cuboctahedron]", "Si": "5 Pt (1 at 2.32 and 4 at 2.46 Å) and 4 Ca at 3.29 Å [1 more Ca at 3.71 Å]"}, "shortest_distances_of_other_pairs_Å": {"Si–Si": 3.88}, "lowest_mixture_of_other_formulas": [{"formula": "CaPt2Si", "space_group": "Cmcm", "share_of_atoms": 0.4, "formation_energy_eV_per_atom": -1.082, "structure_is_from": "our own calculations"}, {"formula": "CaPt2Si2", "space_group": "P4/nmm", "share_of_atoms": 0.25, "formation_energy_eV_per_atom": -1.013, "structure_is_by_analogy": true}, {"formula": "CaPtIn2", "space_group": "Cmcm", "share_of_atoms": 0.2, "formation_energy_eV_per_atom": -0.824, "structure_is_from": "the Materials Project"}, {"formula": "PtIn2", "space_group": "Fm-3m", "share_of_atoms": 0.15, "formation_energy_eV_per_atom": -0.608, "structure_is_from": "the Materials Project"}], "energy_above_that_mixture_meV_per_atom": -15}, "structure": {"origin_choice": 2, "cell": {"a": 4.282, "c": 10.632}, "sites": [["Ca", "2c", 0.25, 0.25, 0.2347], ["Pt", "2a", 0.75, 0.25, 0], ["Pt", "2c", 0.25, 0.25, 0.668], ["In", "2b", 0.75, 0.25, 0.5], ["Si", "2c", 0.25, 0.25, 0.8861]], "relaxed_in": "r²SCAN", "before_relaxation": {"source": "a calculated one from the Open Quantum Materials Database", "space_group": "P4/nmm", "origin_choice": 2, "cell": {"a": 4.312, "c": 10.712}, "sites": [["Ca", "2c", 0.25, 0.25, 0.2345], ["Pt", "2a", 0.75, 0.25, 0], ["Pt", "2c", 0.25, 0.25, 0.6688], ["In", "2b", 0.75, 0.25, 0.5], ["Si", "2c", 0.25, 0.25, 0.8865]]}}, "notes_on_the_results": {"notes": ["The relaxed crystal is itself among the listed phases, one from OQMD.", "No lower state came from starting with parallel spins."]}, "run_times": {"relaxation_and_ground_state": ["The learned potential PET-MAD, first guess at the structure, which DFT may not use (10 atoms): 13 s on 4 vCPUs (Intel Xeon).", "Our DFT code, r²SCAN single point, 5 runs (10 atoms): from 9 s (192 k-points, light settings) to 16 s (432 k-points) on 4 vCPUs (AMD EPYC), summing to 66 s.", "Our DFT code, r²SCAN relaxation (10 atoms, 196 k-points, 4 steps): 19 s on 4 vCPUs (AMD EPYC).", "Our DFT code, r²SCAN single point with band energies (10 atoms, 256 k-points, bands at 115 k-points): 10 s on 16 vCPUs (AMD EPYC).", "Our DFT code, r²SCAN single point with density of states (10 atoms, 147 k-points, 1,176-point k-mesh for the density of states): 9 s on 16 vCPUs (AMD EPYC).", "Our DFT code, r²SCAN+SOC single point with density of states (10 atoms, 147 k-points, 1,176-point k-mesh for the density of states): 31 s on 16 vCPUs (AMD EPYC).", "Together these used 20 vCPU-minutes."]}}